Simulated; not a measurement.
{"formula": "Ca5Ir", "space_group": "Pnma", "property": "Bader charges", "method": {"name": "r²SCAN, with Bader's analysis of the density", "program": "our DFT code", "known_error": "In our tests on over 100 crystals, our DFT code's and VASP's mean charges of an element differed by 0.01 e in the median, and by about 0.3 e at most, in perchlorates, where our DFT code's match a calculation with all the electrons."}, "notes": ["Sites are numbered by element in the order of the structure's list, and are given only where an element's atoms differ by 0.05 e or more.", "A Bader charge is not an oxidation state: in a salt it's usually smaller, and in an alloy it also counts how the atoms share the space.", "Our own script averages the atoms' charges, and gives any maximum of the density on a bond between two like atoms of a non-metal or metalloid to those atoms.", "Electrons between the atoms, as in an electride, count as an atom's unless the density has a maximum there.", "The values leave out spin–orbit coupling."], "values": {"mean_charges_e": {"Ca": 0.77, "Ir": -3.83}, "charges_of_unlike_sites_e": {"Ca1": 1.12, "Ca2": 1.05, "Ca3": 0.31}, "mean_basin_volumes_Å3": {"Ca": 27.5, "Ir": 66.6}}, "structure": {"cell": {"a": 7.621, "b": 15.756, "c": 6.798}, "sites": [["Ca", "4c", 0.091, 0.25, 0.1561], ["Ca", "8d", 0.034, 0.6463, 0.3215], ["Ca", "8d", 0.1943, 0.5667, 0.8586], ["Ir", "4c", 0.2602, 0.25, 0.5341]], "relaxed_in": "r²SCAN", "starting_structure": "a calculated one from the Materials Project"}, "ground_state": {"method": "r²SCAN", "program": "our DFT code", "energy_above_hull_meV_per_atom": 0, "magnetic_order": "none"}, "run_times": {"this_property": ["Our DFT code, r²SCAN single point with Bader charges (24 atoms, 120 k-points): 43 s on 16 vCPUs (AMD EPYC)."]}}